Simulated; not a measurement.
{"formula": "V4Mo2Cr3", "space_group": "P-3m1", "property": "orbital make-up of the electronic states", "method": {"name": "r²SCAN, with Löwdin's projections of the states", "program": "our DFT code", "known_error": "In our tests on 61 crystals, our DFT code and VASP agreed within 0.05 eV on a centre and 1 point on a share nine times in ten, but another choice of orbitals often changes a share by 10 to 60% of itself, and typically moves a centre by 0.1 eV, or by 0.3 for an early metal's d and 0.7 for a metal's p."}, "notes": ["Our DFT code projects the states on free atoms' orbitals, made orthogonal by Löwdin's method, and our own script averages over energy, so counts and shares are approximate.", "A shell's centre is the mean energy of the middle 80% of its filled states, over all its element's atoms, and its marks are the means around their 10% and 90% points. Its count includes its share of the bonds, so a formally empty shell has one too.", "Energies are from the Fermi level, and states are counted down to −17 eV. A shell may have gaps between its marks, so its centre is a mean and needn't be a level. Weight in a distant band can pull a mark far out, and the centre too.", "Densities of states are of both spins, and are converged to about 5%, except beside narrow peaks and in dips. Those at the Fermi level are averaged over about 0.1 eV, so beside a steep edge they take in its tail.", "The rest of the states lies in shells that aren't named, such as most elements' outer s, or in no orbital, as between the atoms. Most metals' empty p shells aren't projected on, so their neighbours' counts and shares take in part of that weight.", "The remaining notes are on the crystal's structure and ground state.", "r²SCAN puts the magnetic metals Cr, Fe and Co too low in energy beside many of their compounds, so one that has been made can seem unstable, most of all where that element is among its competing phases.", "r²SCAN can give a metal moments that are too large, or that the real one lacks, and can choose the wrong order."], "structure": {"cell": {"a": 4.196, "c": 7.944}, "sites": [["V", "2c", 0, 0, 0.3321], ["V", "2d", "1/3", "2/3", 0.1096], ["Mo", "2d", "1/3", "2/3", 0.777], ["Cr", "1a", 0, 0, 0], ["Cr", "2d", "1/3", "2/3", 0.4491]], "relaxed_in": "r²SCAN", "starting_structure": "a calculated one from the Alexandria database"}, "values": {"filled_shells": {"V 3d": {"electrons_per_atom": 3.9, "centre_eV": -1.61, "lower_mark_eV": -3.4, "upper_mark_eV": -0.3}, "Mo 4d": {"electrons_per_atom": 5.5, "centre_eV": -2.22, "lower_mark_eV": -3.8, "upper_mark_eV": -0.7}, "Cr 3d": {"electrons_per_atom": 5.1, "centre_eV": -1.78, "lower_mark_eV": -3.3, "upper_mark_eV": -0.5}}, "states_at_the_fermi_level_per_eV_per_atom": 0.75, "mean_states_per_eV_per_atom_in_ranges_from_the_fermi_level": {"−1.5 to 0 eV": 1.43, "−0.3 to 0 eV": 1.02, "0 to 0.3 eV": 0.56, "0 to 1.5 eV": 0.65}, "shares_at_the_fermi_level_percent": {"V 3d": 42, "Cr 3d": 28, "Mo 4d": 12, "the rest": 18}, "states_at_the_fermi_level_per_eV_per_atom_of_its_element": {"V 3d": 0.72, "Mo 4d": 0.41, "Cr 3d": 0.63}}, "ground_state": {"method": "r²SCAN", "program": "our DFT code", "energy_above_hull_meV_per_atom": 65, "magnetic_order": "ferrimagnetic"}, "notes_on_the_results": {"notes": ["Within 1.5 eV of the Fermi level the density of states, per eV and atom and averaged over about 0.1 eV, is highest (1.69) at −0.75 eV. Within 1.5 eV of the Fermi level it is lowest (0.31) at +0.55 eV."]}, "run_times": {"this_property": ["Our DFT code, r²SCAN single point with density of states (9 atoms, 500 k-points, 2,916-point k-mesh for the density of states, spin-polarised): 80 s on 16 vCPUs (AMD EPYC)."]}}